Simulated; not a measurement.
{"formula": "Pb2NbO2(SeO3)2Cl", "space_group": "P2_1", "property": "relaxed structure and ground state", "method": {"name": "r²SCAN+rVV10", "program": "dft", "spin_orbit_shift_from": {"band gap": "r²SCAN+rVV10+SOC", "formation energy": "r²SCAN+rVV10+SOC"}, "in_general": "The crystal is relaxed with density functional theory in a plane-wave PAW code, using r²SCAN+rVV10, with spin. That is r²SCAN, a meta-GGA functional, with the nonlocal rVV10 term for dispersion forces. DFT starts from a learned potential's guess (PET-MAD or PET-OMat) where that lies near the starting structure, and from the starting structure too where the guess goes far. A few collinear magnetic orders are tried wherever a moment survives, and the relaxation keeps the starting symmetry unless such an order lowers it. All this is at 0 K, for perfectly ordered crystals, without zero-point energy, spin–orbit coupling or a Hubbard U."}, "values": {"volume_Å3_per_atom": 16.23, "density_g_per_cm3": 6.06, "formation_energy_eV_per_atom": -1.615, "cohesive_energy_eV_per_atom": 4.65, "band_gap_eV": 2.73, "least_direct_gap_eV": 2.84, "formation_energy_with_spin_orbit_eV_per_atom": -1.564, "band_gap_with_spin_orbit_eV": 2.73, "magnetic_order": "none"}, "structure": {"cell": {"a": 8.462, "b": 5.401, "c": 10.696, "beta": 111.62}, "sites": [["Pb", "2a", 0.1855, 0, 0.1999], ["Pb", "2a", 0.3038, 0.4588, 0.5201], ["Nb", "2a", 0.3413, 0.4592, 0.9329], ["Se", "2a", 0.1159, 0.9603, 0.7964], ["Se", "2a", 0.4874, 0.4515, 0.2747], ["Cl", "2a", 0.1297, 0.9354, 0.4511], ["O", "2a", 0.0926, 0.4069, 0.2663], ["O", "2a", 0.1203, 0.233, 0.8829], ["O", "2a", 0.1747, 0.7492, 0.9293], ["O", "2a", 0.3203, 0.3872, 0.1293], ["O", "2a", 0.3291, 0.5253, 0.7667], ["O", "2a", 0.4211, 0.7058, 0.3354], ["O", "2a", 0.4413, 0.2273, 0.3713], ["O", "2a", 0.4642, 0.1464, 0.9593]], "relaxed_in": "r²SCAN+rVV10", "starting_structure": "a measured one from the Crystallography Open Database", "before_relaxation": {"space_group": "P2_1", "cell": {"a": 8.511, "b": 5.415, "c": 10.73, "beta": 111.75}, "sites": [["Pb", "2a", 0.1832, 0, 0.1984], ["Pb", "2a", 0.3039, 0.458, 0.5168], ["Nb", "2a", 0.341, 0.4547, 0.9334], ["Se", "2a", 0.1165, 0.9561, 0.7982], ["Se", "2a", 0.4852, 0.449, 0.2735], ["Cl", "2a", 0.1339, 0.9346, 0.4528], ["O", "2a", 0.0914, 0.4043, 0.267], ["O", "2a", 0.1236, 0.2253, 0.8846], ["O", "2a", 0.174, 0.7423, 0.9293], ["O", "2a", 0.3194, 0.3875, 0.1291], ["O", "2a", 0.3281, 0.5164, 0.7678], ["O", "2a", 0.4209, 0.701, 0.3358], ["O", "2a", 0.44, 0.2256, 0.3682], ["O", "2a", 0.4679, 0.1475, 0.9633]]}}, "measured": ["Measured at an unlisted temperature: a = 8.511 Å, b = 5.415 Å, c = 10.730 Å and β = 111.75° (Cao et al., Chemical Communications, 2013; COD 7109946). The relaxed volume is 1.1% smaller. In the measured cell, the relaxed fractional coordinates put every atom within 0.05 Å of its measured place."], "notes_on_the_results": {"notes": ["Relaxed Pb₂NbO₂(SeO₃)₂Cl: space group P2_1, 28 atoms in the primitive cell, 16.23 Å³ per atom, 6.06 g/cm³", "Neighbours: Pb1 has 5 O at 2.52 to 2.81 Å and 1 Cl at 2.92 Å [2 more O at 3.15 to 3.17 Å]. Pb2 has 6 O at 2.50 to 2.85 Å and 2 Cl at 2.92 and 3.15 Å. Nb has 6 O at 1.78 to 2.21 Å [NbO₆ octahedron, uneven bonds, angles 77 to 102°]. Se1 and Se2 have 3 O at 1.67 to 1.75 Å [SeO₃ trigonal pyramid]. Cl has 3 Pb (2 at 2.92 and 1 at 3.15 Å). O1 has 1 Se at 1.67 Å and 2 Pb at 2.52 and 2.66 Å. O2 and O4 have 1 Se at 1.71 to 1.73 Å, 1 Nb at 2.13 to 2.21 Å (Se–O–Nb 118 to 120°) and 1 Pb at 2.62 to 2.81 Å. O3 has 1 Se at 1.75 Å and 1 Nb at 2.10 Å (Se–O–Nb 119°). O5 has 1 Nb at 1.78 Å and 1 Pb at 2.59 Å (Nb–O–Pb 160°). O6 and O7 have 1 Se at 1.70 to 1.73 Å and 3 Pb at 2.50 to 2.85 Å. O8 has 2 Nb at 1.91 and 1.95 Å (147° apart). The shortest Pb–Se distance is 3.41 Å and Nb–Nb 3.71 Å.", "Formation energy: −1.615 eV per atom, from fcc Pb (space group Fm-3m), bcc Nb (space group Im-3m), trigonal Se (space group P3_121), Cl₂ molecules and O₂ molecules.", "Magnetism: no moments survive from a start with parallel spins.", "Band gap (r²SCAN+rVV10): 2.73 eV, indirect, from a point near k = (0, 0.38, 0.5) to Γ. The least direct gap is 2.84 eV, at the zone-boundary point k = (0, 0, 0.5). Here k is in the reciprocal axes of the conventional cell.", "Band gap in r²SCAN+rVV10, with spin–orbit coupling: 2.73 eV, against 2.73 eV without it. With it the least direct gap is 2.85 eV.", "In r²SCAN+rVV10 the coupling raises the formation energy by 0.051 eV per atom, to −1.564."]}, "run_times": {"this_calculation": ["The learned potential PET-MAD, first guess at the structure, which DFT may not use (28 atoms): 14 s on 4 vCPUs (AMD EPYC).", "r²SCAN+rVV10 single point, 2 runs (28 atoms): 15 s (96 k-points) and 50 s (24 k-points, spin-polarised) on 16 vCPUs (AMD EPYC).", "r²SCAN+rVV10 single point (28 atoms, 12 k-points): 10 s on 4 vCPUs (AMD EPYC).", "r²SCAN+rVV10 relaxation (28 atoms, 24 k-points, 9 steps): 19 s on 16 vCPUs (AMD EPYC).", "r²SCAN+rVV10 single point with band energies, 2 runs (28 atoms, 24 k-points): 25 s (bands at 19 k-points) and 29 s (bands at 58 k-points) on 16 vCPUs (Intel Xeon).", "r²SCAN+rVV10+SOC single point with band energies (28 atoms, 12 k-points, bands at 15 k-points): 33 s on 16 vCPUs (Intel Xeon).", "Together these used 47 vCPU-minutes."]}}